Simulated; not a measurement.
{"formula": "C4H12N4O7Zn", "space_group": "P-1", "property": "refractive index and optical absorption", "method": {"name": "r²SCAN+rVV10 by independent particles, moved to HSE06's gap, without excitons, local fields, phonons or spin–orbit coupling", "program": "dft", "known_error": "In our tests on three crystals of molecules or rare-gas atoms the refractive index was 6 to 9% too high, partly because their relaxed cells are denser than the measured ones."}, "notes": ["The nitrate ion also absorbs light near 4.1 eV, by an excitation within the ion, which a band gap leaves out (in water at 303 nm: Holliman et al., 2017, Sci. Rep. 7, 11105).", "The onsets rest on HSE06's gap, which is too narrow in such crystals, and leave out excitons, which lower a real edge and so take back much of that error, or reverse it. In our two tests, that gap lay 0.3 and 0.4 eV above the measured edge of absorption.", "Coordinates of k are in the reciprocal axes of the conventional cell.", "The remaining notes are on the crystal's structure and ground state.", "In a crystal of molecules, the gap in r²SCAN+rVV10 was typically 35 to 45% narrower than by G₀W₀ in our tests."], "structure": {"cell": {"a": 7.812, "b": 7.859, "c": 9.401, "alpha": 105.22, "beta": 101.84, "gamma": 115.42}, "sites": [["Zn", "2i", 0.0954, 0.2417, 0.3764], ["C", "2i", 0.0366, 0.3, 0.0623], ["C", "2i", 0.2577, 0.4243, 0.1687], ["C", "2i", 0.269, 0.9556, 0.9298], ["C", "2i", 0.3226, 0.0708, 0.8254], ["O", "2i", 0.0557, 0.8678, 0.8928], ["O", "2i", 0.1027, 0.4902, 0.6354], ["O", "2i", 0.1373, -0.0068, 0.3387], ["O", "2i", 0.2671, 0.3277, 0.6138], ["O", "2i", 0.2977, 0.5076, 0.8473], ["O", "2i", 0.3387, 0.8727, 0.3274], ["O", "2i", 0.4437, 0.1855, 0.3472], ["N", "2i", 0.201, 0.9281, 0.6573], ["N", "2i", 0.2222, 0.4452, 0.7026], ["N", "2i", 0.2725, 0.4833, 0.3358], ["N", "2i", 0.3107, 0.0177, 0.338], ["H", "2i", 0.0202, 0.2441, 0.9379], ["H", "2i", 0.0368, 0.6085, 0.9197], ["H", "2i", 0.2143, 1.0113, 0.5893], ["H", "2i", 0.2289, 0.5893, 0.3609], ["H", "2i", 0.2607, 0.8386, 0.6232], ["H", "2i", 0.2877, 0.1934, 0.8502], ["H", "2i", 0.3041, 0.8324, 0.9056], ["H", "2i", 0.3377, 0.5587, 0.1437], ["H", "2i", 0.3304, 0.3334, 0.1494], ["H", "2i", 0.3526, 0.0595, 0.0551], ["H", "2i", 0.4213, 0.5564, 0.407], ["H", "2i", 0.4849, 0.1397, 0.8471]], "relaxed_in": "r²SCAN+rVV10", "starting_structure": "a measured one from the Crystallography Open Database"}, "values": {"refractive_index_at_long_wavelengths": 1.63, "electronic_permittivity": 2.64, "refractive_index_at_589_nm": 1.64, "refractive_index_at_589_nm_by_polarisation": {"at 45° from c": 1.61, "another way at 45° from c": 1.62, "at 31° from b": 1.69}, "birefringence_at_long_wavelengths": 0.069, "birefringence_at_589_nm": 0.074, "abbe_number": 52, "onset_of_direct_absorption_at_1_per_μm_eV": 5.41, "onset_above_band_gap_eV": 0.2, "onset_of_direct_absorption_at_10_per_μm_eV": 6.49, "direct_absorption_at_589_nm_per_μm": 0, "efficiency_of_an_ideal_solar_cell_0.5_μm_thick_by_direct_absorption_percent": 0.0}, "ground_state": {"method": "r²SCAN+rVV10", "program": "dft", "energy_above_hull_meV_per_atom": 434, "magnetic_order": "none"}, "notes_on_the_results": {"notes": ["Every transition is moved up by 1.46 eV, which makes the least direct gap 5.30 eV, as in HSE06. The band gap in HSE06 is 5.22 eV, and without phonons nothing is absorbed between the two.", "The transition across r²SCAN+rVV10's least direct gap, at a point near k = (0.29, 0.43, −0.4), is forbidden or nearly so: its Kane energy 2|p|²/m is under 0.01 eV. The first transition at that point whose mean Kane energy is 1 eV or more lies 1.76 eV higher.", "Some polarisation reaches 1 per μm at 5.31 eV, and at 5.55 eV all of them do, a spread of 0.24 eV. The first polarisation lies at 20° from b and the last at 51° from b, 71° apart.", "Up to 12 eV, the mean ε₂, smoothed by 0.1 eV, has a peak of 5.2 at 7.1 eV.", "The remaining notes are on the crystal's structure and ground state.", "Its volume ends 7% smaller than in the measured structure from which it began. The calculation leaves out thermal and zero-point expansion."]}, "run_times": {"this_property": ["HSE06 single point with band energies (56 atoms, 18 k-points, bands at 7 k-points): 54 s on 16 vCPUs (Intel Xeon).", "r²SCAN+rVV10 single point with independent-particle optics (56 atoms, 48 k-points, 225 bands, k·p interpolation between the k-points): 27 s on 16 vCPUs (AMD EPYC).", "r²SCAN+rVV10 single point with independent-particle optics (56 atoms, 48 k-points, 1 k-point for the optics, 80 empty bands): 52 s on 16 vCPUs (Intel Xeon).", "Together these used 35 vCPU-minutes."]}}